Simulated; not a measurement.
{"formula": "Sc5Ag", "space_group": "Cm", "property": "Bader charges", "method": {"name": "r²SCAN, with Bader's analysis of the density", "program": "our DFT code", "known_error": "In our tests on over 100 crystals, our DFT code's and VASP's mean charges of an element differed by 0.01 e in the median, and by about 0.3 e at most, in perchlorates, where our DFT code's match a calculation with all the electrons."}, "notes": ["A Bader charge is not an oxidation state: in a salt it's usually smaller, and in an alloy it also counts how the atoms share the space.", "Our own script averages the atoms' charges, and gives any maximum of the density on a bond between two like atoms of a non-metal or metalloid to those atoms.", "Electrons between the atoms, as in an electride, count as an atom's unless the density has a maximum there."], "caution": "Some of these results are doubtful; see the notes after them.", "structure": {"cell": {"a": 16.038, "b": 3.363, "c": 5.262, "beta": 99.19}, "sites": [["Sc", "2a", 0, 0, 0], ["Sc", "2a", 0.1261, 0, 0.5457], ["Sc", "2a", 0.3203, 0, 0.9163], ["Sc", "2a", 0.4482, 0, 0.4719], ["Sc", "2a", 0.7806, 0, 0.3986], ["Ag", "2a", 0.65, 0, 0.9903]], "relaxed_in": "r²SCAN", "starting_structure": "a calculated one from the Alexandria database"}, "values": {"mean_charges_e": {"Sc": null, "Ag": -2.1}, "mean_basin_volumes_Å3": {"Sc": 20.2, "Ag": 34.6}, "electrons_outside_the_atoms_per_formula_unit": null}, "ground_state": {"method": "r²SCAN", "program": "our DFT code", "energy_above_hull_meV_per_atom": 68, "magnetic_order": "antiferromagnetic", "kind_of_order_is_decided_in_this_method": false}, "notes_on_the_results": {"notes": ["The density has maxima away from the nuclei, whose 0.56 electrons per formula unit belong to no atom.", "Some are so faint that a small change of the density could remove them. Sc has +0.53 e with them and about +0.42 without, so its charge is not settled.", "The basins leave out 3% of the cell, where the density is under 0.001 electrons per bohr³ or belongs to no atom.", "The remaining notes are on the crystal's structure and ground state.", "The crystal's relaxation began in space group Amm2 with 6 atoms in the primitive cell, and didn't keep that symmetry.", "Another structure of this formula, one from Alexandria in space group P4/mmm, lies 18 meV per atom below the crystal.", "The magnetic order is undecided, since the lowest states are too close to rank with confidence. DFT often gives a metal weak moments that the real one lacks, so this one's may not be real.", "Against the structure on which the magnetic orders were first compared, the lowest one's relaxation strains the crystal by up to 8.7% and shifts atoms by up to 0.40 Å."]}, "run_times": {"this_property": ["Our DFT code, r²SCAN single point with Bader charges (12 atoms, 432 k-points, spin-polarised): 4.9 min on 16 vCPUs (Intel Xeon)."]}}